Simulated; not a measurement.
{"formula": "Zr2P", "space_group": "Pnma", "property": "electric field gradients and quadrupole couplings", "method": {"name": "r²SCAN", "program": "dft", "known_error": "In our tests on 74 crystals, 83 quadrupole couplings of various elements lay typically 10% from the measured ones, and within 25% four times in five, though small ones can be far off."}, "notes": ["The gradients are for atoms at rest. Vzz is the tensor's principal value of largest size. A coupling is the size of eQVzz/h, for the isotope's tabulated quadrupole moment Q (Stone, IAEA, INDC(NDS)-0833, 2021). A site's number counts its element's sites in the structure's order."], "caution": "Some of these results are doubtful; see the notes after them.", "values": {"sites": {"Zr1": {"Vzz_1e21_V_per_m2": -0.75, "asymmetry": 0.82, "Vzz_axis": "at 46° to its shortest bond (to P)", "isotope": "91Zr", "quadrupole_coupling_size_MHz": 3.19, "highest_NQR_line_MHz": 0.87}, "Zr2": {"Vzz_1e21_V_per_m2": 2.17, "asymmetry": 0.02, "Vzz_axis": "at 82° to its shortest bond (to P)", "isotope": "91Zr", "quadrupole_coupling_size_MHz": 9.25, "highest_NQR_line_MHz": 2.77}, "P": {"Vzz_1e21_V_per_m2": 3.05, "asymmetry": 0.16}}}, "structure": {"cell": {"a": 7.034, "b": 3.666, "c": 8.733}, "sites": [["Zr", "4c", 0.0283, 0.25, 0.1713], ["Zr", "4c", 0.1441, 0.25, 0.5601], ["P", "4c", 0.2621, 0.25, 0.8548]], "relaxed_in": "r²SCAN", "starting_structure": "a calculated one from the Alexandria database"}, "ground_state": {"method": "r²SCAN", "program": "dft", "energy_above_hull_meV_per_atom": 20, "magnetic_order": "none"}, "notes_on_the_results": {"notes": ["At P, a coarser mesh of k-points may change the gradient by up to a quarter, or by 0.04 × 10²¹ V/m² where it is small.", "Where the asymmetry is near 1, Vzz's sign and axis say little.", "The remaining notes are on the crystal's structure and ground state.", "Another structure of this formula, one built by analogy with a form of Hf₂P, in space group Pnnm, lies 18 meV per atom below the crystal.", "Another structure of this formula, one from the Materials Project in space group Cmmm, lies 14 meV per atom below the crystal."]}, "run_times": {"this_property": ["r²SCAN single point with electric field gradients (12 atoms, 840 k-points): 13 s on 16 vCPUs (AMD EPYC).", "r²SCAN single point with electric field gradients (12 atoms, 360 k-points): 18 s on 4 vCPUs (AMD EPYC).", "Together these used 4.7 vCPU-minutes."]}}